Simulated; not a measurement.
{"material": "amorphous Ta₆₇Ge₂₄Ba₉ oxide", "family": "optical oxide films and glasses", "design": {"base": "Ta", "second": "Ge", "second_percent": 24, "third": "Ba", "third_percent": 9, "fourth": null, "fourth_percent": 0}, "nominal_atomic_percent": {"Ba": 2.77, "Ge": 7.4, "O": 69.18, "Ta": 20.65}, "method": "The learned potential PET-MAD-S 1.6 cooled 6 melts of about 97 atoms (starting temperature 4200 to 4500 K) at 92 to 98 K/ps, with its pressure corrected to DFT's, to 45% of their starting temperature, and then to 300 K in a few ps. r²SCAN+rVV10 then relaxed each glass's atoms and volume at 0 K. Springs kept the hot anions from pairing. So fast a quench leaves more disorder than a real glass has, and the composition may really crystallise or unmix. VASP then calculated the cells in r²SCAN+rVV10 at one k-point, without spin. A cell counts as relaxed if no force is over 0.15 eV/Å. A learned potential proposes how the ions follow a strain or a field, and directions in which it slides are pinned. That can leave one cell's modulus a fifth too high. The moduli are Voigt's averages, an upper bound. Neighbours are counted within 1.32 times the cation's usual distance to its three nearest anions, and their means are over the cations. The mean bond length averages each kind of bond's median. The formation energy is from the elements' crystals and molecules, whose runs had their own cutoff and k-meshes, with no correction. The electrons' responses are plain r²SCAN's. The spectrum is of independent electrons on a finer mesh, with the empty bands raised by HSE06's shift. Tauc's line is fitted where α is 30,000 to 200,000 per cm, and no gap is given where it ends well below the cells' lowest transitions. The index is at 633 nm, from ε∞ in a finite field, with that spectrum's dispersion.", "check_against_measurements": {"summary": "Against measurements on dense films and bulk glasses of oxides and oxynitrides, this method's mean error, and its root-mean-square error in a change, were: density 1% low and 5% (45 cases); Young's modulus 18% low and 21% (29 cases); index 1% high and 3% (34 cases); dielectric constant κ 3% low and 37% (76 cases); Tauc gap 13% low and 23% (31 cases, and 1 with no value). Over amorphous materials of all sorts, they were 1% high and 2% for 50 bond lengths, and 1% high and 13% for 53 coordination numbers. No formation energy or thermal conductivity was compared.", "properties": {"density": {"bar": "met", "least_change_taken_as_resolved": "12%"}, "Young's modulus": {"bar": "missed, with an error in a change of 21% (23% among films), against a bar of 11% and 64% for predicting no change", "least_change_taken_as_resolved": "26%"}, "refractive index": {"bar": "missed, with an error in a change of 4.1% among films, against a bar of 3.5% and 19% for predicting no change", "least_change_taken_as_resolved": "7%"}, "dielectric constant κ": {"bar": "missed, with an error in a change of 37% (45% among films), against a bar of 15% and 90% for predicting no change", "least_change_taken_as_resolved": "57%"}, "Tauc gap": {"bar": "missed, with an error in a change of 23%, against a bar of 9% and 39% for predicting no change", "least_change_taken_as_resolved": "26%"}, "mean bond length": {"bar": "missed, with an error in a change of 2.7% among films, against a bar of 2% and 22% for predicting no change", "least_change_taken_as_resolved": "4%"}, "mean coordination number": {"bar": "missed, with an error in a change of 13% (15% among films), against a bar of 10% and 69% for predicting no change", "least_change_taken_as_resolved": "17%"}}}, "density_g_per_cm3": {"mean": 6.708, "standard_error": 0.064, "cells": 6}, "youngs_modulus_gpa": {"mean": 81.425, "standard_error": 3.225, "cells": 6}, "refractive_index": {"mean": 1.988, "standard_error": 0.004, "cells": 4}, "static_dielectric_constant": {"mean": 15.645, "standard_error": 0.537, "cells": 4}, "tauc_gap_ev": {"mean": 4.91, "standard_error": 0.025, "cells": 4}, "mean_coordination": {"mean": 5.639, "standard_error": 0.033, "cells": 6}, "mean_bond_length_angstrom": {"mean": 2.068, "standard_error": 0.012, "cells": 6}, "formation_energy_ev_per_atom": {"mean": -2.79, "standard_error": 0.008, "cells": 6}, "reuss_lower_bound_on_youngs_modulus_gpa": 66.307, "neighbours": {"Ba": {"O": {"number": 8.824, "median_distance_angstrom": 2.917}}, "Ge": {"O": {"number": 4.209, "median_distance_angstrom": 1.755}}, "O": {"Ba": {"number": 0.372, "median_distance_angstrom": 2.917}, "Ge": {"number": 0.449, "median_distance_angstrom": 1.755}, "Ta": {"number": 1.697, "median_distance_angstrom": 1.965}}, "Ta": {"O": {"number": 5.7, "median_distance_angstrom": 1.965}}}, "spectrum": {"note": "Near and below the gap it includes the defect states that so fast a quench leaves.", "photon_energy_ev": [3.9, 4.4, 4.9, 5.4, 5.9, 6.4, 6.9, 7.4, 7.9], "epsilon_2": [0.0, 0.002, 0.036, 0.676, 2.538, 4.117, 4.74, 4.646, 4.276]}, "notes_on_the_results": {"remarks": ["HSE06's highest filled and lowest empty levels at Γ, which may be a defect's, lie 4.44, 4.83, 4.90, 4.94 eV apart in the cells. It puts the six levels on each side of the gap 1.09 eV further apart, on average, than r²SCAN does.", "Tauc's line is fitted to the cells' mean r²SCAN spectrum of independent electrons, raised by that much, where α is 30,000 to 200,000 cm⁻¹. α first reaches 10,000 cm⁻¹ at 5.05 eV and 100,000 cm⁻¹ at 5.50 eV.", "The cells' own indices are 1.989, 1.978, 1.998, 1.987, and those cells' mean density is 6.665 g/cm³."]}, "run_times": ["melt and quench on the learned potential PET-MAD-S 1.6 (with VASP's single points, to correct its pressure), 6 runs (97 to 98 atoms): 8,756 to 29,321 s each on 4 vCPUs (AMD EPYC).", "r²SCAN+rVV10 relaxation in VASP, 6 runs (97 to 98 atoms): 727 to 3,595 s each on 16 vCPUs (AMD EPYC, Intel Xeon).", "r²SCAN response to a field in VASP, 4 runs (97 to 98 atoms): 1,197 to 3,396 s each on 16 vCPUs (AMD EPYC, Intel Xeon).", "r²SCAN+rVV10 force constants in VASP, 4 runs (97 to 98 atoms): 986 to 1,410 s each on 16 vCPUs (AMD EPYC, Intel Xeon).", "r²SCAN+rVV10 elastic constants in VASP, 6 runs (97 to 98 atoms): 1,627 to 2,640 s each on 16 vCPUs (AMD EPYC, Intel Xeon).", "HSE06 levels in VASP, 4 runs (97 to 98 atoms): 309 to 642 s each on 16 vCPUs (AMD EPYC, Intel Xeon).", "r²SCAN optical spectrum in VASP, 4 runs (97 to 98 atoms): 525 to 1,104 s each on 16 vCPUs (AMD EPYC, Intel Xeon)."]}